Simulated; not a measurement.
{"formula": "CuZn2F6", "space_group": "Pnnm", "property": "orbital make-up of the electronic states", "method": {"name": "r²SCAN+U (U = 3 eV on Cu), with Löwdin's projections of the states", "program": "our DFT code", "known_error": "In our tests on eleven compounds of Cr to Ni, VASP's U, which acts on other orbitals than our DFT code's, gave the d states 1 to 9 points more of the valence edge, in one made the lowest empty state another band's, and moved the d states' centre up by up to 0.4 eV and the anion's p down by up to 0.6 in the five where those were compared, while another choice of orbitals often changes a share by 10 to 60% of itself."}, "notes": ["Our DFT code projects the states on free atoms' orbitals, made orthogonal by Löwdin's method, and our own script averages over energy, so counts and shares are approximate.", "A shell's centre is the mean energy of the middle 80% of its filled states, over all its element's atoms, and its marks are the means around their 10% and 90% points. Its count includes its share of the bonds, so a formally empty shell has one too.", "What a shell has below the lowest energy that is counted, as in the 2s bands of N, O and F, is left out, so its count can be short.", "In our tests against measurement (in arXiv:1505.05245 and arXiv:2007.11150), r²SCAN put the d states of Zn and Cd 1.6 to 3.2 eV too high.", "Energies are from the valence-band top, and states are counted down to −12 eV, or −17 for Zn 3d. A shell may have gaps between its marks, so its centre is a mean and needn't be a level. Weight in a distant band can pull a mark far out, and the centre too.", "The U lowers the filled states of the shell that it acts on and raises the empty ones, so these figures depend on its size.", "The shares of the highest filled and the lowest empty state are means over any states that are degenerate with them. Those within 0.3 eV can differ, since a flatter band nearby can outweigh that state.", "The rest of the states lies in shells that aren't named, such as most elements' outer s, or in no orbital, as between the atoms. Most metals' empty p shells aren't projected on, so their neighbours' counts and shares take in part of that weight.", "The remaining notes are on the crystal's structure and ground state.", "In our tests on five chlorides and bromides, the gap in r²SCAN with a U was up to 1.5 eV too narrow. We have tested no fluoride, whose gap may be several eV too narrow.", "r²SCAN+U can choose the wrong magnetic order, or give one to a crystal that really has none."], "caution": "The crystal's structure or ground state is in some doubt; see the notes after the results.", "values": {"filled_shells": {"Cu 3d": {"electrons_per_atom": 9.1, "centre_eV": -2.95, "lower_mark_eV": -5.6, "upper_mark_eV": -0.8}, "Zn 3d": {"electrons_per_atom": 10.0, "centre_eV": -3.38, "lower_mark_eV": -5.1, "upper_mark_eV": -1.4}, "F 2p": {"electrons_per_atom": 5.8, "centre_eV": -3.24, "lower_mark_eV": -5.5, "upper_mark_eV": -1.2}}, "shares_within_0.3_eV_of_the_valence_band_top_percent": {"Cu 3d": 51, "F 2p": 42, "Zn 3d": 5, "the rest": 2}, "shares_within_0.3_eV_of_the_conduction_band_bottom_percent": {"Cu 3d": 79, "F 2p": 17, "the rest": 4}, "shares_of_the_highest_filled_state_percent": {"F 2p": 45, "Cu 3d": 45, "Zn 3d": 9, "the rest": 1}, "shares_of_the_lowest_empty_state_percent": {"Cu 3d": 77, "F 2p": 16, "the rest": 7}, "other_spins_edge_below_the_valence_band_top_eV": 0.39, "other_spins_edge_above_the_conduction_band_bottom_eV": 1.36, "top_and_bottom_have_opposite_spins": false}, "structure": {"cell": {"a": 4.731, "b": 5.186, "c": 8.841}, "sites": [["Cu", "2a", 0, 0, 0], ["Zn", "4f", 0, 0.5, 0.1883], ["F", "4g", 0.1917, 0.3185, 0], ["F", "8h", 0.2383, 0.8248, 0.1706]], "relaxed_in": "r²SCAN+U (U = 3 eV on Cu)", "starting_structure": "a calculated one from the Alexandria database"}, "ground_state": {"method": "r²SCAN+U", "program": "our DFT code", "energy_above_hull_meV_per_atom": 37, "magnetic_order": "ferromagnetic", "kind_of_order_is_decided_in_this_method": false}, "notes_on_the_results": {"notes": ["The remaining notes are on the crystal's structure and ground state.", "The crystal's relaxation began in space group P2_1/c with 18 atoms in the primitive cell, and ended within 0.03 Å of the higher symmetry of space group Pnnm.", "Another structure of this formula, one from Alexandria in space group P4_2/mnm, lies 24 meV per atom below the crystal.", "The magnetic order is undecided, since the lowest states are too close to rank with confidence.", "The electrons with a U may settle in several states, and this is the lowest that a search found in this cell."]}, "run_times": {"this_property": ["Our DFT code, r²SCAN+U single point with density of states (18 atoms, 90 k-points, 924-point k-mesh for the density of states, spin-polarised): 60 s on 16 vCPUs (AMD EPYC)."]}}